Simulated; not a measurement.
{"step": "CH3CH2CH* → CH3CH2C* + H*", "face": "β-Mo₂N(001)", "about": "Part of a network of reactions for the thermal atomic layer deposition of Mo2N on itself. The slab was cut from the crystal at rev-vdW-DF2's lattice (a = 4.244, c = 7.987 Å), and is 10.3 Å thick, with its lowest 67% of atoms held and Mo and N outermost. In rev-vdW-DF2 it had the lowest surface energy of 12 endings with the film's own formula, of 8 low-index faces that aren't polar, each in its smallest cell. In rev-vdW-DF2's tests of this slab with Cl, CO and an adatom, a finer k-mesh than the energies' moved an energy of adsorption by up to 0.03 eV (1.3%), a wider cell (where the site was the same) by 0.01 eV (0.4%), and more held layers by 0.01 eV (0.6%), where the percentages are of those energies' mean size. In rev-vdW-DF2 3.5% of the bulk crystal's phonon modes are imaginary, down to 125i cm⁻¹, so it may distort, though this slab didn't. By that functional's static energies this ending would take up more N wherever the film is stable, so a lone fragment here binds to a face that would probably be partly covered. Vibrations are taken on a rigid slab, so by the reduced mass the stretch of a bond to one of its N, other than H's, can be a quarter or more too low. The film is taken to be this form of the crystal, though it may grow in another, or be amorphous.", "method": "Plane-wave PAW DFT in our DFT code. rev-vdW-DF2 made the structures and vibrations, from starts that learned potentials proposed, and r²SCAN+rVV10, optB88-vdW and RPBE are single points on those structures. optB88-vdW is close kin to rev-vdW-DF2, so their agreement shows little, and RPBE has no dispersion, so it binds large fragments too weakly. A star marks what is adsorbed. Each fragment is alone in its cell on a clean face, where a film that grows is crowded and rough. Energies are electronic, with no zero-point energy unless they say so. The slab is Mo72N36, with its lowest 72 atoms held, in a cell of 1.08 nm² by 27.5 Å, with a dipole correction. Its k-mesh is 2×2 shifted for structures and 3×3 shifted for energies, which are extrapolated from a Gaussian smearing of 0.2 eV. Each energy had a search for lower electronic states. rev-vdW-DF2's also tested for a magnet, and the other methods have spin only where it found one. Wavenumbers are with the slab held still, so by the reduced mass the stretch of a bond to one of its atoms is too low, by up to about half where that atom is much the lighter. Reactants and products are each at their lowest found, and apart, from runs that aren't among those timed here. Atoms count as bonded within 1.22 times the sum of their covalent radii plus 0.1 Å, and hollows of different stacking aren't told apart.", "search": "The learned potential PET-MAD began 18 scans and 40 guesses with the bonds half made, and refined the lowest, which it also tried at 24 other places. Another learned potential climbed from 32 copies of the lowest tops. DFT tried 2 of the lowest paths, and a lower one may exist. Moves between sites and conformers are taken to be faster than the step. One calculator jumped between all these structures, which is the likely cause of any warning on its trajectory's energy.", "known_errors": ["Against 15 barriers of small molecules on Ru, Rh, Ir and NiAl, derived from measurements (three are those of functionals that match molecular beams, one of them RPBE), the mean absolute error was 0.41 eV (46% of the mean size) in rev-vdW-DF2, 0.50 (55%) in r²SCAN+rVV10, 0.35 (39%) in optB88-vdW and 0.16 (18%) in RPBE. On average rev-vdW-DF2 put the 7 from the gas 0.56 eV (77%) too low, the 5 splittings on the surface 0.29 eV (31%) too low and the 3 recombinations 0.28 eV (22%) too high. In rev-vdW-DF2, 29 differences between them of over 0.2 eV (0.87 on average) were 58% off, and 86% had the right sign. So rev-vdW-DF2 missed our pass mark (0.2 eV and 25%, with differences under 50% off and 85% right in sign). RPBE met it. Trends between faces are barely tested. No measured case had a halogen, a precursor or a large ligand, or was on Mo or a silicide.", "A random 162 steps were searched again on PET-MAD alone, about three times as hard and from another seed. In rev-vdW-DF2 its top was over 0.1 eV lower (about 14% of a typical barrier) in 24, and that much higher in 11. Only 10 of the lower ones were converged saddles that lead to the products, and those were at most 0.5 eV lower.", "As a test of the program alone, VASP made r²SCAN+rVV10 single points on the same structures for 1099 steps of smaller fragments without spin. Its barriers differed from our DFT code's by a mean 0.004 eV (0.6% of their mean size), and by at most 0.03."], "outcome": "The top is a saddle that was converged on DFT's forces, with a negative curvature along its mode. DFT relaxations from its two sides gave the structures before and after it. Those could stop at 0.05 eV/Å, so either may be a shelf and no true minimum.", "top_above_the_reactants_eV": {"rev-vdW-DF2": 0.03, "r²SCAN+rVV10": 0.02, "optB88-vdW": 0.05, "RPBE": 0.05, "range": "0.03 eV, of values near zero (0.03 eV without RPBE)"}, "reaction_energy_eV": {"rev-vdW-DF2": -0.61, "r²SCAN+rVV10": -0.58, "optB88-vdW": -0.55, "RPBE": -0.52, "range": "0.09 eV, 16% of their mean size (0.06 eV without RPBE)", "signs": "agree"}, "rates": {"about": "By transition-state theory, at kT/h over the highest in free energy of the top and the two sides, with no tunnelling, diffusion or count of equivalent paths. Where two fragments meet, a constant is per site, and is to be multiplied by both coverages. The adsorbate's atoms vibrate harmonically on a rigid slab, with imaginary modes and those under 50 cm⁻¹ raised to that, which understates the entropy of what is loosely bound.", "°C": [200, 300, 400], "forward": {"rev-vdW-DF2_zero_point_change_to_the_top_eV": -0.07, "rev-vdW-DF2_prefactor_over_the_top_at_300_°C_per_s": "6.5e+12", "log10_rate_constant_per_s": {"rev-vdW-DF2": [13.0, 13.1, 13.1], "r²SCAN+rVV10": [13.0, 13.1, 13.1], "optB88-vdW": [13.0, 13.0, 13.0], "RPBE": [13.0, 13.0, 13.0], "range": [0.0, 0.1, 0.1], "range_without_RPBE": [0.0, 0.1, 0.1]}}, "backward": {"rev-vdW-DF2_zero_point_change_to_the_top_eV": 0.04, "rev-vdW-DF2_prefactor_over_the_top_at_300_°C_per_s": "8.4e+12", "log10_rate_constant_per_s": {"rev-vdW-DF2": [5.5, 6.9, 7.8], "r²SCAN+rVV10": [5.7, 7.1, 8.0], "optB88-vdW": [6.1, 7.3, 8.2], "RPBE": [6.5, 7.6, 8.4], "range": [1.0, 0.7, 0.6], "range_without_RPBE": [0.6, 0.4, 0.4]}}}, "in_rev-vdW-DF2": {"apart": {"CH3CH2CH*": "C to 4 Mo; H to 1 Mo (×2)", "CH3CH2C*": "C to 4 Mo; C to 1 Mo; H to 1 Mo", "H*": "H to 4 Mo"}, "along_the_path": {"before": {"eV_against_the_top_on_the_structures_mesh": -0.03, "parting_C1–H2_Å": 1.23, "bonded": "C to 4 Mo; H to 1 Mo (×2)"}, "top": {"eV_against_the_top_on_the_structures_mesh": 0.0, "parting_C1–H2_Å": 1.43, "bonded": "C to 4 Mo; H to 1 Mo (×2)"}, "after": {"eV_against_the_top_on_the_structures_mesh": -0.52, "parting_C1–H2_Å": 2.54, "bonded": "C to 4 Mo; H to 1 Mo (×2); C to 1 Mo"}}, "at_the_top": {"bonds_to_the_slab_Å": {"C1–Mo(s)": [2.22, 2.25, 2.27, 2.39], "H2–Mo(s)": [1.81], "H5–Mo(s)": [2.16]}, "own_bonds_Å": {"C1–C3": 1.53, "C3–H4": 1.11, "C3–H5": 1.15, "C3–C6": 1.53, "C6–H7": 1.1, "C6–H8": 1.1, "C6–H9": 1.1}, "bader_charge_e": -0.88, "bader_charges_e": {"C1": -0.76, "H2": -0.13, "C3": 0.04, "H4": 0.01, "H5": -0.07, "C6": 0.02, "H7": 0.0, "H8": 0.01, "H9": -0.01}, "work_function_eV": {"clean": 4.15, "with_it": 3.78}, "d_band_centre_of_the_bonded_atoms_when_clean_eV": -0.3, "largest_move_of_a_slab_atom_Å": 0.15, "wavenumbers_cm-1": "596i 92 102 184 240 252 351 439 580 752 757 887 1030 1037 1045 1228 1276 1352 1418 1435 1443 1673 2454 2901 2919 2985 3009", "structure_Å": "C1 0.00 0.00 0.84; H2 -0.92 -0.91 1.44; C3 0.59 0.57 2.13; H4 1.19 -0.18 2.68; H5 1.38 1.36 1.88; C6 -0.42 1.25 3.06; H7 0.07 1.66 3.96; H8 -1.18 0.52 3.38; H9 -0.94 2.08 2.54; Mo(s) 1.50 1.49 -0.27; Mo(s) -1.37 -1.35 -0.25; Mo(s) 1.43 -1.34 -0.26; Mo(s) -1.34 1.45 -0.26"}}, "run_times": ["a search for a fragment's poses with the learned potential PET-MAD (117 atoms): 661 s on 16 vCPUs (AMD EPYC).", "a search for a step's saddles with the learned potential PET-MAD (117 atoms): 505 s on 16 vCPUs (AMD EPYC).", "rev-vdW-DF2 search for a saddle and its ends in our DFT code, with the learned potential PET-MAD choosing the steps (117 atoms): 601 s on 16 vCPUs (AMD EPYC).", "rev-vdW-DF2 relaxation of a slab in our DFT code (108 atoms): 56 s on 16 vCPUs (AMD EPYC).", "rev-vdW-DF2 single point on a slab in our DFT code, with a search for lower electronic states, 3 runs (108 to 117 atoms): 31 to 1,487 s each on 16 vCPUs (AMD EPYC, Intel Xeon).", "r²SCAN+rVV10 single point on a slab in our DFT code, with a search for lower electronic states, 2 runs (108 to 117 atoms): 227 to 493 s each on 16 vCPUs (AMD EPYC, Intel Xeon).", "optB88-vdW single point on a slab in our DFT code, with a search for lower electronic states, 2 runs (108 to 117 atoms): 95 to 192 s each on 16 vCPUs (Intel Xeon).", "RPBE single point on a slab in our DFT code, with a search for lower electronic states, 2 runs (108 to 117 atoms): 63 to 122 s each on 16 vCPUs (AMD EPYC, Intel Xeon).", "searches for saddles and their ends with a learned potential, and not DFT (117 atoms): 15 s on one shared H100.", "rev-vdW-DF2 force constants of an adsorbate by finite differences in our DFT code, 2 runs (117 atoms): 606 to 1,084 s each on 16 vCPUs (AMD EPYC, Intel Xeon)."]}